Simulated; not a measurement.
{"formula": "Ti5Zn2Ga", "space_group": "I4/mmm", "property": "magnetic ground state among collinear orders", "method": {"name": "r²SCAN", "program": "dft", "known_error": "On metals with no moment on V to Ni or in an f shell in our tests, it told rightly whether a magnet has a net moment or is an antiferromagnet in 4 of 7, gave moments to 7 of 18 that have no magnetic order, and made weak magnets' moments several times too large. Its competing phases and elements may have used any of our builds. Put on one zero, their energies agreed within 0.13 meV per atom in nine of ten, but about one magnetic run in fifty ended in another state."}, "notes": ["The moments are spins alone, and a site's is that within a sphere whose radius is about 0.4 of its atom's shortest bond.", "A label such as Ti1 counts that element's sites, in the structure's order.", "r²SCAN can give a metal moments that are too large, or that the real one lacks, and can choose the wrong order."], "caution": "Some of these results are doubtful; see the notes after them.", "structure": {"cell": {"a": 3.972, "c": 16.081}, "sites": [["Ti", "2a", 0, 0, 0], ["Ti", "8g", 0, 0.5, 0.128], ["Zn", "4e", 0, 0, 0.2503], ["Ga", "2b", 0, 0, 0.5]], "relaxed_in": "r²SCAN", "starting_structure": "a calculated one from the Alexandria database"}, "values": {"magnetic_order": "ferrimagnetic", "kind_of_order_is_decided_in_this_method": false, "net_moment_μB_per_formula_unit": 2.31, "magnetisation_T": 0.21, "site_moments_μB": {"Ti1": -0.47, "Ti2": 0.57}, "spin_polarisation_at_fermi_level_percent": -5, "list_of_orders": [{"order": "the ground state's order (spins opposed in none of the Ti2–Ti2 pairs at 2.81 Å, all of the Ti1–Ti2 pairs at 2.86 Å, none of the Ti2–Ti2 pairs at 3.92 Å and none at 4.12 Å)", "energy_meV_per_magnetic_atom": 0}, {"order": "spins opposed in none of the Ti2–Ti2 pairs at 2.81 Å, all of the Ti1–Ti2 pairs at 2.86 Å, all of the Ti2–Ti2 pairs at 3.92 Å and none at 4.12 Å", "energy_meV_per_magnetic_atom": 1.6}, {"order": "spins opposed in half of the Ti2–Ti2 pairs at 2.81 Å, all at 3.92 Å and all at 4.12 Å (0.5 μB on only 4/5 of the Ti)", "energy_meV_per_magnetic_atom": 13.6}]}, "ground_state": {"method": "r²SCAN", "program": "dft", "energy_above_hull_meV_per_atom": 12}, "notes_on_the_results": {"notes": ["By their coarse meshes of k-points, the list's energies can be several meV off.", "The polarisation is averaged over about 0.1 eV, and is negative since it favours the minority spin.", "The magnetic order is undecided, since the lowest states are too close to rank with confidence. One of them has opposed spins and no net moment, and the values are for another. Spins are parallel out to 2.81 Å, and opposed in all of the Ti1–Ti2 pairs at 2.86 Å and in none of the Ti2–Ti2 pairs at 3.92 Å.", "This is the lowest state found from 15 collinear starts. The list's distances and energies, per Ti, are from rougher runs with fewer k-points, on the structure relaxed from parallel spins. Some spins of a parallel start turned over by themselves, so there is no relaxed parallel state to compare with. The list leaves out further states, from +14.0 up."]}}